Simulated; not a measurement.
{"formula": "Ti2Mn4Ge3C3", "space_group": "C2/c", "property": "magnetic ground state among collinear orders", "method": {"name": "r²SCAN", "program": "dft", "known_error": "On metals of V to Ni other than oxides and halides in our tests, it told rightly whether a magnet has a net moment or is an antiferromagnet in 82 of 96, made strong magnets' net moments 14% too large on average, and gave moments to 13 of 22 that have no magnetic order. Its competing phases and elements may have used any of our builds. Put on one zero, their energies agreed within 0.13 meV per atom in nine of ten, but about one magnetic run in fifty ended in another state."}, "notes": ["The moments are spins alone, and a site's is that within a sphere whose radius is about 0.4 of its atom's shortest bond.", "A label such as Mn1 counts that element's sites, in the structure's order.", "Plain r²SCAN's moments in the antiferromagnetic metals that we tested were about right where the measured ones are large, but 1 to 2 μB too high where those are about 2 μB or less. Plain r²SCAN also gives moments, small or large, to many metals that have no magnetic order."], "caution": "Some of these results are doubtful; see the notes after them.", "values": {"magnetic_order": "antiferromagnetic", "kind_of_order_is_decided_in_this_method": true, "net_moment_μB_per_formula_unit": 0.0, "site_moments_μB": {"Mn1": [2.72, -2.72], "Mn2": [2.71, -2.71]}, "list_of_orders": [{"order": "the ground state's order (spins opposed in all of the Mn2–Mn2 pairs at 2.78 Å, all of the Mn1–Mn1 pairs at 2.78 Å and none of the Mn1–Mn2 pairs at 2.79 Å)", "energy_meV_per_magnetic_atom": -56}, {"order": "spins opposed in none of the Mn2–Mn2 pairs at 2.78 Å, none of the Mn1–Mn1 pairs at 2.78 Å and all of the Mn1–Mn2 pairs at 2.79 Å", "energy_meV_per_magnetic_atom": -53}, {"order": "spins opposed in all of the Mn2–Mn2 pairs at 2.78 Å, half of the Mn1–Mn1 pairs at 2.78 Å and 1/4 of the Mn1–Mn2 pairs at 2.79 Å", "energy_meV_per_magnetic_atom": -18.6}, {"order": "parallel spins", "energy_meV_per_magnetic_atom": 0}]}, "structure": {"cell": {"a": 9.109, "b": 5.17, "c": 12.853, "beta": 103.81}, "sites": [["Ti", "8f", 0.0521, 0.0838, 0.9072], ["Mn", "8f", 0.1145, 0.4183, 0.0879], ["Mn", "8f", 0.2197, 0.4172, 0.4125], ["Ge", "4e", 0, 0.5587, 0.25], ["Ge", "8f", 0.1787, 0.0923, 0.2504], ["C", "4c", 0.25, 0.25, 0], ["C", "8f", 0.0827, 0.2488, 0.4998]], "relaxed_in": "r²SCAN", "starting_structure": "a calculated one from the Open Quantum Materials Database"}, "ground_state": {"method": "r²SCAN", "program": "dft", "energy_above_hull_meV_per_atom": 102}, "notes_on_the_results": {"notes": ["By their coarse meshes of k-points, the list's energies can be several meV off.", "Spins are opposed in all of the Mn2–Mn2 pairs at 2.79 Å and in all of the Mn1–Mn1 pairs at 2.81 Å.", "This is the lowest state found from 59 collinear starts. The list's distances and energies, per Mn, are from rougher runs with fewer k-points, on the structure relaxed from parallel spins. With the two compared states relaxed and with the full k-points, this state lies 71 meV per Mn below parallel spins. The list leaves out further states, from −16.9 up."]}}